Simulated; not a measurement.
{"formula": "Li(NH3)BH4", "space_group": "Pnma", "property": "point defect", "of": {"defect": "N vacancy"}, "method": {"name": "r²SCAN+rVV10 supercell at one k-point, searched from several starting structures in PBEsol, corrected for its size, and set against HSE06's band edges", "program": "VASP 6.6.1, with our DFT code for the band edges and the permittivity, and pydefect 0.10.1 for the correction", "known_error": "Seven anion vacancies' levels were 0.6 eV from measured ones on average; formation energies were 0.5 eV off for Schottky and Frenkel pairs, nearly all in halides, and a like calculation of neutral oxygen vacancies was 0.8 eV off."}, "notes": ["Charges from +3 to −1 were calculated, in a supercell of 160 atoms whose images lie 10.5 Å apart. There, at one mean-value k-point, away from Γ, VASP relaxed 14 defect structures with PBEsol, and then, with r²SCAN+rVV10, the best at each charge that the defect held. A relaxation stops, often at its first step in the second functional, once it is predicted to gain under 4 meV more in the first or 8 meV in the second, and that gain is counted. One that runs out of steps may have up to 50 meV left. The size correction (after Kumagai and Oba) uses a static permittivity of 3.2 to 8.5 by axis.", "The remaining notes are on the crystal's structure and ground state.", "The gap in r²SCAN+rVV10 is typically 20 to 30% too narrow, by our tests."], "caution": "Some of these results are doubtful; see the notes after them.", "structure": {"cell": {"a": 5.673, "b": 4.392, "c": 14.001}, "sites": [["Li", "4c", 0.1235, 0.25, 0.0737], ["B", "4c", 0.0785, 0.25, 0.8998], ["N", "4c", 0.4235, 0.25, 0.15], ["H", "4c", 0.2629, 0.25, 0.9454], ["H", "4c", 0.3876, 0.25, 0.2212], ["H", "4c", 0.408, 0.25, 0.5459], ["H", "8d", 0.0291, 0.0666, 0.3616], ["H", "8d", 0.0714, 0.0261, 0.8487]], "relaxed_in": "r²SCAN+rVV10", "starting_structure": "a calculated one from the Materials Project"}, "values": {"host_band_gap_eV": 7.38, "stable_charges": [1, -1], "transition_levels": [{"charges": "+1/-1", "above_valence_band_eV": 4.39, "below_conduction_band_eV": 2.99}], "formation_energy_with_fermi_level_at_valence_band_top_eV": {"+1": -2.09, "0": 2.65, "-1": 6.69}, "formation_energy_with_fermi_level_in_mid_gap_eV": 1.6, "growth_for_these_energies": {"chemical_potentials_from_elements_at_0_K_eV": {"N": -1.61}, "in_equilibrium_with": ["solid BN from the Materials Project", "solid LiH from the Materials Project", "solid LiBH₄ from the Materials Project"]}, "opposite_growth": {"chemical_potentials_from_elements_at_0_K_eV": {"N": -1.38}, "in_equilibrium_with": ["solid BN from the Materials Project", "solid LiH from the Materials Project", "solid NH₃ from the Materials Project"], "adds_to_formation_energy_eV": 0.24}, "capture_of_a_carrier": {"charge_before": -1, "captures": "hole", "zero_phonon_line_eV": 4.04, "relaxation_energy_eV": 2.4, "mean_phonon_energy_meV": null, "huang_rhys_factor": null, "classical_barrier_to_nonradiative_capture_eV": null, "emission_peak_if_radiative_eV": 1.65, "emission_width_at_300_K_eV": 0.97}}, "ground_state": {"method": "r²SCAN+rVV10", "program": "our DFT code", "energy_above_hull_meV_per_atom": 0, "magnetic_order": "none"}, "notes_on_the_results": {"notes": ["Aligned by the mean electrostatic potential, HSE06's valence-band top lies 0.70 eV below r²SCAN+rVV10's, and its conduction-band bottom 0.40 eV above r²SCAN+rVV10's, whose gap is 6.28 eV with the supercell's settings. Unless it is said below, a deep level stays put while those edges move, so its depth changes by that edge's shift.", "The level (+1/−1) takes more than one electron at once (negative U), and there the charge 0 lies 0.35 eV higher.", "At a charge of +1, one H atom nearby moves 1.8 Å away from the site, and then has 1 H at 0.88 Å, while one other H atom moves 1.0 Å, and 4 atoms have between them formed 2 H–H bonds of 0.76 to 0.88 Å. At a charge of −1, one H atom nearby moves 2.0 Å, and then has 1 H at 0.77 Å, while 2 other H atoms move 1.1 to 1.4 Å.", "By these energies the crystal can't form from H₂ and N₂ at 1000 K and 1 bar (−0.71 eV for H and −1.03 eV for N), so the growth that needs the least of those gases is taken, whether or not it is the best.", "At a charge of −1 the defect can capture a hole from the valence-band top, which frees 4.04 eV. The atoms then rearrange, by 6.3 amu^½ Å in mass-weighted distance, and give 2.40 eV to phonons, so the emission peaks at 1.65 eV. Of that relaxation, 0.40 eV is the correction for the cell's size, mostly for the ions' polarisation beyond it. The motion and its forces are only those within the cell. An atom moves by 1.5 Å or more, so that distance is too long if a like site lies nearer. By the forces that set off that motion, the phonons' mean energy is 56 meV, and so the Huang–Rhys factor is 43. That makes the band 0.86 eV wide at half its height in the cold, and 0.97 eV at 300 K. The two states' parabolas cross 0.28 eV up, which is the classical barrier to capture without light. Any error in HSE06's gap passes into these energies. This capture is at the level (0/−1), 4.04 eV above the valence-band top and 3.34 eV below the conduction-band bottom. That isn't among the levels above, since the state at a charge of 0 misses being stable by 0.35 eV where it comes nearest. In that state, with one unpaired electron and 86% of the atoms' spin on one B and one H, one H atom nearby moves 1.0 Å, and then has 1 H at 0.78 Å, while 2 other H atoms move 0.9 to 1.0 Å. One pair of parabolas doesn't describe so long a move, so the phonons' energy, the Huang–Rhys factor and the barrier can't be trusted. The hole is taken from its band's edge, though by this method it first traps itself in this crystal, by 1.60 eV, which would lower the zero-phonon line by as much. In our tests in GaN, this method's emission peaks were 0.15 to 0.9 eV too low.", "With the Fermi level less than 2.09 eV above the valence-band top, or less than 0.69 eV below the conduction-band bottom, its energy is below zero, so it would form until it had pushed the Fermi level back.", "Only the nearest neighbours are listed, so longer bonds may be left out. HSE06 often makes so wide a gap too narrow, by a few tenths of an eV or, in the widest, by over 2 eV, so levels may lie further from one edge or both than is given, and one just inside the true gap may be missed. The edges' error also passes into the formation energies of charged states, and of those with a shallow or localised carrier."]}, "run_times": {"this_property": ["Our DFT code, r²SCAN single point (40 atoms, 24 k-points): 7 s on 4 vCPUs (Intel Xeon 6975P-C).", "Our DFT code, r²SCAN single point (40 atoms, 112 k-points): 5 s on 16 vCPUs (AMD EPYC).", "Our DFT code, r²SCAN single point with band energies, 3 runs (40 atoms): from 12 s (64 k-points, bands at 4 k-points) to 17 s (24 k-points, bands at 78 k-points) on 4 vCPUs, summing to 42 s.", "Our DFT code, HSE06 single point (40 atoms, 18 k-points): 31 s on 16 vCPUs (AMD EPYC).", "Our DFT code, r²SCAN DFPT Γ-point phonons, permittivity and Born charges with their ground state (40 atoms, 24 k-points, further k-points of its own for the field's response): 2.1 min on 4 vCPUs (Intel Xeon Platinum 8488C).", "pydefect, finite-size charge corrections, 14 runs: 2 to 4 s each on 4 vCPUs (AMD EPYC), summing to 33 s.", "Its runs, timed or not, include those on the perfect crystal, and any on an element, but not those behind its hull of competing phases."]}}